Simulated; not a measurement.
{"formula": "GaSb", "space_group": "F-43m", "property": "relaxed structure and ground state", "method": {"name": "revPBE", "program": "dft", "in_general": "The crystal is relaxed with density functional theory in a plane-wave PAW code, using revPBE, a GGA functional, with spin. DFT starts from a learned potential's guess (PET-MAD or PET-OMat) where that lies near the starting structure, and from the starting structure too where the guess goes far. A few collinear magnetic orders are tried wherever a moment survives, and the relaxation keeps the starting symmetry unless such an order lowers it. All this is at 0 K, for perfectly ordered crystals, without zero-point energy, spin–orbit coupling, a Hubbard U or long-range dispersion forces."}, "values": {"volume_Å3_per_atom": 30.73, "density_g_per_cm3": 5.17, "formation_energy_eV_per_atom": -0.183, "band_gap_eV": 0.0, "magnetic_order": "none"}, "structure": {"cell": {"a": 6.264}, "sites": [["Ga", "4a", 0, 0, 0], ["Sb", "4c", 0.25, 0.25, 0.25]], "relaxed_in": "revPBE", "starting_structure": "a calculated one from the Materials Project", "before_relaxation": {"space_group": "F-43m", "cell": {"a": 6.137}, "sites": [["Ga", "4a", 0, 0, 0], ["Sb", "4c", 0.25, 0.25, 0.25]]}}, "notes_on_the_results": {"notes": ["Relaxed GaSb: space group F-43m, 2 atoms in the primitive cell, 30.73 Å³ per atom, 5.17 g/cm³", "Neighbours: Ga has 4 Sb at 2.71 Å [tetrahedron]. Sb has 4 Ga at 2.71 Å [tetrahedron].", "Formation energy: −0.183 eV per atom, from α-Ga (space group Cmce) and rhombohedral Sb (space group R-3m).", "Magnetism: no moments survive from a start with parallel spins.", "Band gap (revPBE): none, or under 0.05 eV, as the valence and conduction bands touch or nearly do. The density of states at the Fermi level, averaged over about 0.1 eV, is under 0.02 per eV per atom."]}, "run_times": {"this_calculation": ["revPBE single point, 3 runs (2 atoms): from 3 s (1,024 k-points, light settings) to 9 s (1,024 k-points, spin-polarised, light settings) on 4 vCPUs (Intel Xeon), summing to 16 s.", "revPBE relaxation, 2 runs (2 atoms): 15 s (15×15×15 k-mesh, 3 steps) and 47 s (12×12×12 k-mesh, 5 steps) on 4 vCPUs (Intel Xeon).", "revPBE single point with band energies, 3 runs (2 atoms, 9×9×9 k-mesh): from 1 s (bands at 9 k-points) to 6 s (bands at 376 k-points) on 4 vCPUs (Intel Xeon), summing to 11 s.", "Together these used 5.9 vCPU-minutes."]}}